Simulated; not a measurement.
{"film": "amorphous MgAl₂O₄", "guest": "Be", "method": "Plane-wave PAW DFT in our DFT code, at Γ, in fixed periodic cells with one added atom of the guest. Many starts were proposed by a learned potential, and r²SCAN found every structure here, with a cutoff of 330 eV, coarse grids and a held total spin. Energies are single points at those structures, with a free spin and the program's search for lower electronic states, in r²SCAN, r²SCAN+rVV10 and PBEsol at 570 eV, and in HSE06 and DD-PBE0 at 510 eV. (The cutoffs are smooth, and the program's warnings quote their upper ends, 10% higher.) Another method may prefer another site, spin or path than r²SCAN's. DD-PBE0 is PBE0 with 1/ε∞ of exact exchange, here 0.36. A full shell with a wide gap was tested for a magnetic state only in r²SCAN. There is no spin–orbit coupling, and no thermal or zero-point term. A cell's highest filled and lowest empty Kohn–Sham levels are given where they lie at the guest, shifted for its images, which can put them outside the gap.", "cells": "The film is modelled by 6 periodic cells, with no surface, which were chosen from 8 for a low energy and a wide gap. First the learned potential PET-MAD-S 1.6 quenched them from the melt at a median rate of about 60 K/ps, with springs to keep hot anions from pairing. r²SCAN, in an earlier build of our DFT code, then aged each by keeping whichever of over 100 local disturbances lowered it, and r²SCAN+rVV10 relaxed it to zero stress. This record uses 2 of them.", "check_against_measurements": "We found no measured energy of solution or charge level to check these against. Ten ions' bonds in silica, two silicate glasses and As₂Se₃ were a mean of 3.7% from those in X-ray absorption, and mostly too long, which missed our mark of 3%. The measured ions have compensating charges nearby, which these lack, and six are in a glass of another composition.", "known_errors": "Cells scatter by a median 0.14 eV, and in 10 trials another seed's first search moved the stablest energy by a mean of 0.15 eV (each about 6% of a typical one), and at worst by 0.65 eV. In cells four times as large, 9 energies at charge +1 moved by a mean of 0.02 eV (about 1%), 16 at +2 by 0.10 eV (2%), and 10 at higher charges by 0.25 eV (5%), and at worst by 0.53 eV. About a tenth of charged sites have a potential that is centred away from the guest, and can be further off. VASP's r²SCAN, at the same structures, differed from 21 energies of solution by a mean of 0.04 eV (1.5%). A search twice as hard found a site over 0.1 eV lower for 16 of 81 charges, and ended that much higher for 3. Real films have rarer and deeper sites, and other defects, than a few small cells do, and their density may differ.", "film_alone": {"atoms_in_a_cell": {"Al": 30, "Mg": 15, "O": 60}, "density_g_per_cm3": 3.11, "r²SCAN_permittivity_at_Γ_as_a_median_of_three_cells": {"static": 8.49, "optical": 2.79}, "gap_at_Γ_eV": {"r²SCAN": 4.29, "r²SCAN+rVV10": 4.22, "PBEsol": 3.54, "HSE06": 5.33, "DD-PBE0": 7.17}}, "definitions": "An energy of solution is that of moving one atom from its own crystal (hcp Be, relaxed in each semilocal method on a dense mesh), or from the vacuum, to the lowest site found in a cell. Any electrons go to or from the middle of that method's gap. A real contact sets another Fermi level, and each eV higher adds the charge × 1 eV, so a negative energy needn't mean that the metal dissolves. A charge is the whole cell's, and needn't be the guest's oxidation state. Its images are corrected by Kumagai and Oba's scheme. Charges from 0 to +2 were tried. A learned potential relaxed over 100 starts in a cell, in its voids and its bonds, and at each charge r²SCAN relaxed the lowest few and some others. In cell 1 r²SCAN also started from low sites found there for Cu, Ga and Ge. In cell 2 r²SCAN also started from low sites found there for Ge and Cu. The guest replaces no atom, so a slow reaction with the film could end lower. A charge has values only if r²SCAN leaves no loose electron, hole or spin in the film in at least half of the cells, though the film's own bonds may take up or give a pair of electrons. A level under 0 or over the gap lies in a band. Two of the film's atoms count as bonded up to 0.33 Å over their covalent radii's sum, unless both are Si, Ge, B or P and they share two or more N, O or C neighbours. A bond is listed as broken or made only if their distance also changes by over 0.5 Å, and a metal's contacts with metals, Si or Ge aren't listed.", "stablest_charge_at_mid-gap": {"r²SCAN": "+2", "r²SCAN+rVV10": "+2", "PBEsol": "+2", "HSE06": "+2", "DD-PBE0": "+2"}, "its_mean_energy_of_solution_eV": {"from_its_crystal": {"r²SCAN": -1.66, "r²SCAN+rVV10": -1.78, "PBEsol": -1.93}, "from_the_free_atom": {"r²SCAN": -5.45, "r²SCAN+rVV10": -5.67, "PBEsol": -5.92, "HSE06": -5.97, "DD-PBE0": -6.37}}, "mean_charge_levels_over_the_valence_edge_eV": {"r²SCAN": {"+2/0": 3.5}, "r²SCAN+rVV10": {"+2/0": 3.47}, "PBEsol": {"+2/0": 3.04}, "HSE06": {"+2/0": 4.34}, "DD-PBE0": {"+2/0": 5.49}}, "methods_agree_on": {"the_stablest_charge": true, "the_sign_from_its_crystal": true, "the_sign_from_the_free_atom": true}, "by_charge": {"0": {"mean_from_its_crystal_eV": {"r²SCAN": 1.05, "r²SCAN+rVV10": 0.94, "PBEsol": 0.61}, "mean_from_the_free_atom_eV": {"r²SCAN": -2.74, "r²SCAN+rVV10": -2.94, "PBEsol": -3.38, "HSE06": -2.63, "DD-PBE0": -2.56}, "r²SCAN_lowest_sites": {"cell 1": {"from_its_crystal_eV": 1.28, "film's_bonds_changed": {"broken": {"Al–O": 2}, "made": {"Al–O": 1, "Mg–O": 4}}, "neighbours_Å": "O 1.62, O 1.63, O 1.68, O 1.79", "cell's_moment_μB": 0, "atoms_within_3.6_Å_of_the_guest_xyz": "O 1.06 0.93 -0.79; O 0.49 -0.95 1.23; O -1.12 1.12 0.55; O -1.08 -0.66 -1.26; Al -2.10 0.81 -1.11; Al 1.24 0.24 -2.41; Al -0.31 2.78 -0.16; Al -0.89 -1.72 2.06; Al -1.44 1.11 2.31; Mg 2.55 1.53 0.45; O -1.16 2.23 -1.68; O 1.88 -1.37 -1.99; Al -1.67 -2.47 -0.99; O 0.90 2.81 1.17; O -1.80 -2.50 0.80; O 0.12 -3.12 -1.02; Al 1.58 -2.92 0.23; O -2.04 -0.48 2.65; Mg 2.05 -0.80 2.67"}, "cell 2": {"from_its_crystal_eV": 0.83, "film's_bonds_changed": {"broken": {"Al–O": 1}, "made": {"Al–O": 1, "Mg–O": 1}}, "neighbours_Å": "O 1.53, O 1.55, O 1.56", "cell's_moment_μB": 0, "atoms_within_3.6_Å_of_the_guest_xyz": "O -0.70 1.05 -0.87; O -0.09 -0.05 1.54; O 0.69 -1.14 -0.81; Al -0.48 -0.02 -2.47; O 1.79 1.79 0.57; Al 1.39 0.92 2.03; O -1.98 -1.00 -1.57; Al -0.28 -1.80 2.06; Mg 0.75 2.44 -1.10; O 1.21 0.72 -2.50; Al 2.20 -0.54 -1.77; Al -2.27 1.96 -0.57; Al 0.61 -2.94 -0.65; O -3.02 0.64 0.88; Mg -1.90 0.61 2.56; Mg -2.97 -1.27 0.41; O 0.23 -3.10 1.05; O 2.43 -0.50 2.25; O 3.35 -0.26 -0.51; O -2.04 -1.60 2.21"}}}, "+2": {"mean_from_its_crystal_eV": {"r²SCAN": -1.66, "r²SCAN+rVV10": -1.78, "PBEsol": -1.93}, "mean_from_the_free_atom_eV": {"r²SCAN": -5.45, "r²SCAN+rVV10": -5.67, "PBEsol": -5.92, "HSE06": -5.97, "DD-PBE0": -6.37}, "r²SCAN_lowest_sites": {"cell 1": {"from_its_crystal_eV": -1.61, "charge_correction_in_that_eV": 0.87, "film's_bonds_changed": {"made": {"Al–O": 1, "Mg–O": 1}}, "neighbours_Å": "O 1.62, O 1.64, O 1.72, O 1.75", "guest's_Bader_charge_e": 1.76, "cell's_moment_μB": 0, "atoms_within_3.6_Å_of_the_guest_xyz": "O 1.08 0.96 -0.71; O -1.07 1.06 0.65; O -1.05 -0.65 -1.20; O 0.60 -1.11 1.21; Al -2.09 0.82 -1.06; Al 1.28 0.30 -2.34; Al -0.23 2.72 -0.08; Al -0.89 -1.66 2.16; O -1.12 2.24 -1.59; O 1.86 -1.32 -1.90; Al 1.21 -2.68 0.49; Al -1.38 1.17 2.40; Mg 2.62 1.48 0.51; O -1.76 -2.42 0.87; Al -1.68 -2.46 -0.91; O 0.92 2.72 1.28; O 0.13 -3.09 -0.91; O -1.95 -0.41 2.78; O -0.05 0.69 -3.51"}, "cell 2": {"from_its_crystal_eV": -1.7, "charge_correction_in_that_eV": 0.88, "film's_bonds_changed": "none", "neighbours_Å": "O 1.55, O 1.55, O 1.56", "guest's_Bader_charge_e": 1.76, "cell's_moment_μB": 0, "atoms_within_3.6_Å_of_the_guest_xyz": "O -0.75 1.01 -0.89; O -0.17 -0.08 1.54; O 0.58 -1.17 -0.85; O 1.66 1.68 0.57; Al -0.54 -0.13 -2.48; Al 1.33 0.84 2.06; Mg 0.73 2.39 -1.12; Al -0.40 -1.83 2.03; O -2.10 -1.01 -1.61; O 1.11 0.67 -2.55; Al 2.14 -0.58 -1.81; Al -2.42 1.58 -0.81; Al 0.47 -2.97 -0.66; O -3.04 0.89 0.74; Mg -1.98 0.61 2.53; O 0.03 -3.15 1.03; O 3.26 -0.32 -0.52; O 2.40 -0.54 2.26; Mg -3.12 -1.31 0.36; O -2.18 -1.54 2.16"}}}}, "charges_with_no_value": {"+1": "In r²SCAN an electron lies in the film, away from the guest, in most or all of the cells."}, "doubts": ["Some of these results are doubtful; see the notes after them."], "notes_on_the_results": {"doubts": ["At charge 0 in cell 2, in r²SCAN, r²SCAN+rVV10 and PBEsol, an electron lies in the film, away from the guest."]}, "run_times": ["the guest's starting places, by geometry alone, 2 runs: 7 to 9 s each on 4 vCPUs (AMD EPYC 9755).", "relaxations with a learned potential, and not DFT, 12 runs (106 atoms): 4 to 16 s each on one shared H100.", "relaxations at each charge, in r²SCAN at the searches' cutoff, in our DFT code, 2 runs (106 atoms): 30 to 32 s each on one H100.", "relaxations at each charge, in r²SCAN at the searches' cutoff, in our DFT code, 4 runs (106 atoms): 113 to 231 s each on 4 vCPUs (AMD EPYC 9755).", "single points in r²SCAN, then r²SCAN+rVV10, then PBEsol, with the search for lower states, in our DFT code, 6 runs (105 to 106 atoms): 49 to 93 s each on 8 vCPUs (AMD EPYC, AMD EPYC 9755).", "single points in HSE06, then DD-PBE0, with the search for lower states, in our DFT code, 2 runs (105 atoms): 14 to 19 s each on one H200.", "relaxations of the film with the guest taken out, in r²SCAN at the searches' cutoff, in our DFT code, 2 runs (105 atoms): 126 to 142 s each on 4 vCPUs (AMD EPYC 9755).", "single points in r²SCAN, with the search for lower states, in our DFT code (105 atoms): 103 s on 8 vCPUs (AMD EPYC 9755).", "single points in HSE06, then DD-PBE0, with the search for lower states, in our DFT code, 4 runs (106 atoms): 13 to 15 s each on one H100.", "the free atom in r²SCAN, in our DFT code (1 atoms): 161 s on 8 vCPUs (AMD EPYC).", "the free atom in r²SCAN+rVV10, in our DFT code (1 atoms): 165 s on 8 vCPUs (AMD EPYC).", "the free atom in PBEsol, in our DFT code (1 atoms): 28 s on 8 vCPUs (AMD EPYC).", "the free atom in HSE06, in our DFT code (1 atoms): 61 s on 8 vCPUs (AMD EPYC).", "the free atom in DD-PBE0, in our DFT code (1 atoms): 63 s on 8 vCPUs (Intel Xeon).", "the guest's own crystal, relaxed in r²SCAN, in our DFT code (2 atoms): 19 s on 8 vCPUs (AMD EPYC).", "the guest's own crystal, relaxed in r²SCAN+rVV10, in our DFT code (2 atoms): 23 s on 8 vCPUs (AMD EPYC).", "the guest's own crystal, relaxed in PBEsol, in our DFT code (2 atoms): 16 s on 8 vCPUs (AMD EPYC)."]}